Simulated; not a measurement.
{"title": "Selective deposition: the packing of a layer of Et₂S₂ [diethyl disulfide] on bare Cu(111)", "series": [{"series": "Selective deposition: a layer of Et₂S₂ [diethyl disulfide] on each surface", "what_changes": "the surface"}, {"series": "Selective deposition: a layer of each inhibitor on bare Cu(111)", "what_changes": "the inhibitor"}], "layer": "a layer of C₂H₅S from Et₂S₂, held by S–Cu bonds", "equation": "Et₂S₂ → 2 C₂H₅S*", "notation": "A star marks what is bound to the surface. Each molecule leaves two like fragments, and the spacings and charges are those of one.", "method": {"slab": "The slab was cut from the bulk crystal, with 4 atomic layers. The lowest 2 are held at the bulk's places. Its pattern was then repeated in a wider cell. For this record DFT relaxed all but the 54 held atoms of the slab's 108 (Cu₁₀₈), in a periodic cell of 13.08 by 13.08 Å at 120° (1.48 nm²) that is 25 Å high.", "dft": "Plane-wave PAW DFT, with a cutoff of 510 eV (around which the plane waves fade out), a 2×2 mesh of k-points shifted from Γ by 0.5 and 0.5 of a step, Gaussian smearing of 0.2 eV and a dipole correction. Each gas is one molecule in a box, at the same cutoff. Structures were converged on r²SCAN+rVV10's own forces, nearly always to 0.04 eV/Å, and to 0.1 unless a doubt says otherwise, by our optimiser, in which a learned potential only chooses the next point. Each energy is then a single point with a search for lower electronic states, magnetic ones included. The values in optB88-vdW, rev-vdW-DF2 and RPBE are such single points on r²SCAN+rVV10's structures, and not those methods' own minima or saddles. RPBE has no dispersion term, so can put a state that dispersion binds, as it does a large adsorbed molecule, far too high.", "form": "Its form is the product of a first reaction on the clean face: a reaction in which its S–S bond parts. Our rule on r²SCAN+rVV10's rates picked it as the likeliest to last, of the forms that were calculated.", "search": "Molecules were added one at a time, from 501 starts in all, which the potential PET-MAD (PET-MAD-S 1.6, learned from r²SCAN without spin), with D3(BJ) added, relaxed and ranked. The molecules could change their sites, and evenly spaced starts were tried too. The best were also annealed from 450 K with a second learned potential. At each listed coverage DFT took a few steps from the best few of each search, and relaxed the lowest. A lower packing may exist.", "lower_forms": "In r²SCAN+rVV10, the search for a precursor's reactions on this layer found the layer with a hole 0.16 eV lower. In r²SCAN+rVV10, the search for another inhibitor's layer, of the same fragments, found the cell with 3 molecules 0.08 eV lower and the cell with 5 molecules 0.23 eV lower. DFT relaxed each such form, in which molecules or protons have moved. The energies below are the lowest forms', but the structures, their other properties and the run times are the first search's. RPBE wasn't run on all those forms, so some energies lack it."}, "known_errors": ["This method's transition states missed our check against measurements: r²SCAN+rVV10 put 18 of 19, mostly of small molecules on silicon and metals, lower against the gas than experiments do, and was off by 0.38 eV on average (76% of their mean size, or 3.7 decades in a rate at 250 °C), and rev-vdW-DF2 by 0.30 eV (59%). A second check judged r²SCAN+rVV10's mean errors by pass marks that we fixed beforehand. Its measurements are mostly of small molecules, and its desorptions mostly of weakly bound ones, near 200 K. The 55 free-energy barriers to desorption from metals were 22% off, mostly too high, which passes, but is no better than guessing one value for all (rev-vdW-DF2 was 30% off, mostly too low, and misses). Without Au and Ag r²SCAN+rVV10's error is 32%, which would miss. The 31 on bare oxides and graphite were 18% off, which passes (rev-vdW-DF2 was 29% off, and misses). The 20 prefactors of desorption were 1.5 decades off, mostly too high, which only just passes, but is no better than guessing one value for all. The 16 free-energy barriers to a first reaction on metals were 26% off, mostly too low, which misses (rev-vdW-DF2 was 26% off, mostly too low, and misses). The 14 free-energy barriers to a layer's decomposition on metals were 51% off, mostly too high, which misses, and is no better than guessing one value for all (rev-vdW-DF2 was 50% off, and misses). The worst was four times too high, in a perfect layer that left its fragments no free site, and 3 more layers gave no value. The 10 chances that a precursor reacts at a collision were 4.2 decades off, too high in 8, which misses, and is no better than guessing one value for all (rev-vdW-DF2 was 4.0 decades off, too high in 8, and misses). About half of those references are our estimates from the dose that saturates a face, whereas the calculation is for its best site. The 12 chances that H₂ or CH₄ reacts at a collision with a metal were 1.6 decades off, too high in 12, which passes (rev-vdW-DF2 was 1.0 decades off, too high in 10, and passes). The 43 full layers' densities were 27% off, which misses. On metals the outcome was right for 42 of 43 molecules that react on heating, and 18 of 27 that leave whole, which misses. Another 5 of its slowest cases hadn't ended. No rate was checked for a precursor of Mo, Ru or Hf, on a native oxide, or for any precursor on a layer.", "Of 30 random early layers that were searched again, twice as hard and from another seed, 28 (nine on conductors) were compared in r²SCAN+rVV10, as the other two had since been given another form. The full layer's count changed in 10 (36%), by one molecule in seven and by two in three, so its density is rough. At the same coverage the mean energy of adding moved by 0.05 eV on average (4% of its mean size), either way. The first molecule's moved by over 0.1 eV in five, and by 0.69 eV (32%) at most.", "Every molecule takes one form, that of the first on the clean face, and counts only if it lies about as close to the face as that. Later reactions, such as further bonds to the face or cross-links, are left out, as are the barriers to adding each molecule. The cell holds a whole number of molecules, so the density comes in steps of 0.67 per nm². A real layer has disorder and gaps that so small a cell can't show.", "Energies are electronic ones, extrapolated to no smearing, with no zero-point, thermal or entropy terms and no spin–orbit coupling. They hold for this slab and coverage, and the slab's size wasn't varied for this case.", "These are calculated steps on ideal slabs, and no forecast of whether or where a film grows, even where the methods agree. A rule that we built on such steps called 22 of 50 published cases of selective deposition rightly (44%), where always saying “no selectivity” gets 25."], "coverages": {"about": "An energy of adding is the equation's, for each molecule that was added since the row before, and is negative where that is favourable. Heights are those of each molecule's top atom above the clean face's four highest heavy atoms. The hidden share and the widest opening (a circle's diameter) are of the molecules' van der Waals spheres, seen from straight above. The spacing is the mean distance to the nearest molecule's foot. Charges are Bader's, for each molecule's largest fragment. All but the energies are r²SCAN+rVV10's.", "in_order": [{"molecules": 0, "per_nm2": 0.0, "dipole_e_Å": 0.01, "work_function_eV": 4.94}, {"molecules": 1, "per_nm2": 0.7, "energy_of_adding_eV": {"r²SCAN+rVV10": -2.93, "rev-vdW-DF2": -2.27, "optB88-vdW": -2.3, "RPBE": -0.79}, "bonds_to_the_face": {"S–Cu": {"for_each_molecule": 4.0, "mean_Å": 2.24}}, "heights_Å": [4.2], "spacing_Å": 4.6, "hidden_share": 0.3, "widest_opening_Å": 7.5, "charge_e": -0.36, "dipole_e_Å": 0.55, "work_function_eV": 4.28}, {"molecules": 2, "per_nm2": 1.3, "bonds_to_the_face": {"S–Cu": {"for_each_molecule": 5.0, "mean_Å": 2.3}}, "heights_Å": [4.2, 4.3], "spacing_Å": 4.4, "hidden_share": 0.59, "widest_opening_Å": 5.8, "charge_e": -0.38, "dipole_e_Å": 0.93, "work_function_eV": 3.82}, {"molecules": 3, "per_nm2": 2.0, "bonds_to_the_face": {"S–Cu": {"for_each_molecule": 4.7, "mean_Å": 2.29}}, "heights_Å": [4.1, 5.0, 5.3], "spacing_Å": 4.3, "hidden_share": 0.83, "widest_opening_Å": 2.8, "charge_e": -0.39, "dipole_e_Å": 1.1, "work_function_eV": 3.6}, {"molecules": 4, "per_nm2": 2.7, "is": "the full layer", "bonds_to_the_face": {"S–Cu": {"for_each_molecule": 5.5, "mean_Å": 2.31}}, "heights_Å": [5.1, 5.2, 5.4, 5.4], "spacing_Å": 4.0, "hidden_share": 0.95, "widest_opening_Å": 0.9, "charge_e": -0.4, "dipole_e_Å": 1.33, "work_function_eV": 3.31}, {"molecules": 5, "per_nm2": 3.4, "is": "one more than the full layer", "bonds_to_the_face": {"S–Cu": {"for_each_molecule": 5.8, "mean_Å": 2.32}}, "heights_Å": [5.3, 5.3, 5.4, 5.4, 5.5], "spacing_Å": 3.6, "hidden_share": 0.99, "widest_opening_Å": 0.3, "charge_e": -0.41, "dipole_e_Å": 1.48, "work_function_eV": 3.13}]}, "full_layer": {"criterion": "By our own criterion the layer is full once further molecules would each gain over 1.3 eV less than the first, on average. That is, roughly and within bounds of our own, how much more weakly a molecule could bind and still be taken up and stay at 200 °C.", "molecules": 4, "per_nm2": 2.7, "count_by_each_method_among_the_listed_coverages": {"r²SCAN+rVV10": 4, "rev-vdW-DF2": 4, "optB88-vdW": 4, "RPBE": 4}}, "values": [{"quantity": "the energy of adding the first molecule", "eV": {"r²SCAN+rVV10": -2.93, "rev-vdW-DF2": -2.27, "optB88-vdW": -2.3, "RPBE": -0.79}, "agreement": "The slab's 3 methods with dispersion agree on the sign, and span 0.66 eV, or 23% of r²SCAN+rVV10's value. RPBE, without dispersion, has the same sign as r²SCAN+rVV10."}, {"quantity": "the mean energy of adding a molecule, up to the full layer", "eV": {"r²SCAN+rVV10": -2.92, "rev-vdW-DF2": -2.33, "optB88-vdW": -2.4, "RPBE": -0.56}, "agreement": "The slab's 3 methods with dispersion agree on the sign, and span 0.59 eV, or 20% of r²SCAN+rVV10's value. RPBE, without dispersion, has the same sign as r²SCAN+rVV10."}], "notes": ["On a 3×3 mesh of k-points, r²SCAN+rVV10 moves the first molecule's energy by -0.01 eV (0%).", "On a 3×3 mesh of k-points, r²SCAN+rVV10 moves the full layer's mean energy by -0.01 eV (0%)."], "structure": {"about": "The full layer as r²SCAN+rVV10 relaxed it, in Å, without the hydrogens on carbon. The vacuum lies along +z.", "cell_in_the_plane": [[13.08, 0.0], [-6.54, 11.33]], "molecules": ["C 1.60 8.53 16.60; C 1.04 8.50 15.19; S 2.40 8.76 13.97; S -0.71 11.43 13.97; C 0.47 12.10 15.24; C -0.21 12.16 16.59", "C 9.97 2.74 16.67; C 9.63 3.46 15.38; S 10.19 2.46 13.92; S -2.36 6.74 14.05; C -3.05 8.06 15.13; C -3.92 7.47 16.22", "C 0.44 4.82 16.56; C 0.29 4.22 15.18; S 1.39 5.09 13.96; S 6.51 8.83 13.95; C 5.66 9.44 15.48; C 5.19 10.87 15.38", "C 4.49 4.79 16.19; C 5.24 5.54 15.12; S 6.18 4.35 14.07; S 2.09 1.28 13.92; C 2.42 0.17 15.36; C 2.14 0.90 16.66"], "atoms_of_the_face_that_they_are_bonded_to": "Cu -1.41 2.54 12.17; Cu 0.75 3.78 12.14; Cu 2.94 4.98 12.14; Cu 0.66 1.23 12.17; Cu 2.95 2.51 12.14; Cu 5.09 3.77 12.19; Cu 7.28 5.05 12.22; Cu -5.83 10.09 12.20; Cu 2.90 -0.01 12.16; Cu 5.10 1.29 12.19; Cu 9.45 3.75 12.16; Cu -1.46 10.02 12.13; Cu 7.23 -0.02 12.15; Cu 9.38 1.23 12.17; Cu -3.64 6.29 12.22; Cu -1.45 7.57 12.18; Cu 0.76 8.79 12.15; Cu 2.88 10.10 12.16; Cu 0.67 6.29 12.17; Cu 2.90 7.48 12.16; Cu 5.07 8.79 12.17; Cu 7.28 7.50 12.11"}, "run_times": ["search for a layer's packing with the learned potential PET-MAD and D3(BJ), 6 runs (124 to 204 atoms): 504 to 1,082 s each on 32 vCPUs (AMD EPYC).", "r²SCAN+rVV10 relaxation, with the learned potential PET-MAD choosing the steps, 3 runs (108 to 156 atoms): 65 to 822 s each on 16 vCPUs (AMD EPYC, Intel Xeon).", "r²SCAN+rVV10 single point, with a search for lower electronic states, 8 runs (108 to 188 atoms): 709 to 3,338 s each on 16 vCPUs (AMD EPYC, Intel Xeon).", "anneals by molecular dynamics, and relaxations with a learned potential, and not DFT, 5 runs (124 to 188 atoms): 59 to 96 s each on one shared H100.", "r²SCAN+rVV10 start of a relaxation, with the learned potential PET-MAD choosing the steps, 25 runs (124 to 188 atoms): 141 to 881 s each on 16 vCPUs (AMD EPYC, Intel Xeon).", "r²SCAN+rVV10 relaxation of a molecule in the DFT code, with the learned potential PET-MAD choosing the steps (16 atoms): 74 s on 8 vCPUs (Intel Xeon).", "r²SCAN+rVV10 single point of a molecule in the DFT code, with a search for lower electronic states (16 atoms): 91 s on 8 vCPUs (Intel Xeon).", "search for a layer's weakest molecule with the learned potential PET-MAD and D3(BJ) (172 atoms): 128 s on 16 vCPUs (Intel Xeon).", "rev-vdW-DF2 single point, with a search for lower electronic states, 7 runs (108 to 188 atoms): 336 to 2,703 s each on 16 vCPUs (AMD EPYC, Intel Xeon).", "optB88-vdW single point, with a search for lower electronic states, 7 runs (108 to 188 atoms): 463 to 1,515 s each on 16 vCPUs (AMD EPYC, Intel Xeon).", "RPBE single point, with a search for lower electronic states, 7 runs (108 to 188 atoms): 483 to 1,769 s each on 16 vCPUs (AMD EPYC, Intel Xeon).", "rev-vdW-DF2 single point of a molecule in the DFT code, with a search for lower electronic states (16 atoms): 29 s on 8 vCPUs (AMD EPYC).", "optB88-vdW single point of a molecule in the DFT code, with a search for lower electronic states (16 atoms): 31 s on 8 vCPUs (AMD EPYC).", "RPBE single point of a molecule in the DFT code, with a search for lower electronic states (16 atoms): 14 s on 8 vCPUs (AMD EPYC).", "r²SCAN+rVV10 single point, with a search for lower electronic states, 3 runs (108 to 172 atoms): 562 to 3,693 s each on 32 vCPUs (AMD EPYC, Intel Xeon)."]}